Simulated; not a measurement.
{"property": "XPS core-level shifts at a defect", "host": "4H-SiC", "formula": "SiC", "space_group": "P6_3mc", "defect": "N on a site of C next to Si on a site of C", "symbol": "N_C–Si_C(-1)", "charge": -1, "series": ["Core-level shifts of N in 4H-SiC", "Core-level shifts of the host's atoms around a guest on a site of C next to Si on a site of C in 4H-SiC"], "method": "Every value is calculated by DFT, and not measured, in the plane-wave PAW program VASP 6.6.1. The cell has 160 sites, on a lattice from r²SCAN in our DFT code, with one mean-value k-point, a cutoff of 410 eV and the PAW files C, N and Si_GW. The start is the lowest state of this charge in an earlier search of many sites, shapes and spins, in r²SCAN and HSE06. Its relaxation is in the meta-GGA r²SCAN, as a closed shell. That state's bonds, charges and core levels are used to choose at most three atoms, within 5.5 Å of the defect. On that structure, r²SCAN, the screened hybrid HSE06 and the GGA PBEsol give each one's binding energy as the difference of two total energies (ΔSCF), without and with a whole core hole. Its electron leaves the cell, the valence electrons relax, and the atoms and the other core electrons are held. The hole has no spin, and there is no spin–orbit coupling. Such an energy holds a constant of the PAW file, so only its shift is given, from a reference in the same supercell. Our own code aligns each cell with the perfect one by its far atoms' core levels, and takes out the potential of a charged defect's images, as Kumagai and Oba's point charges (Phys. Rev. B 89, 195205) in the crystal's calculated static permittivity. Bader charges are from critic2, with the smooth valence density summed in the whole density's basins, so they can differ from all-electron ones. The warm-ups start from neutral atoms' density, which in a charged cell draws a harmless warning from VASP's mixer (BRMIX).", "definitions": "A positive shift is to a higher binding energy. It's that between two peaks of one sample, with one Fermi level, in the limit of few defects. A defect that moves the Fermi level also moves all the peaks together, which isn't counted. A charged defect's own potential is counted, with no screening by free carriers or by a nearby defect of the other sign. The initial-state part is from the Kohn–Sham core level in the ground state, and the screening part is the rest, which is negative where the electrons screen the hole better than at the reference. The final state is the one that an SCF with a closed shell reached, and there are no satellites, widths or intensities. Few atoms lie beside a dilute defect, so a shift doesn't show that its peak could be seen. A small v is a vacancy.", "lab_check": "This method missed its lab check, whose mark was a mean miss of 25%. On 36 shifts of a host's atom with one or two known bonds changed, r²SCAN's mean miss was 0.63 eV, or 56% of the measured shifts' mean size (59% in HSE06 and 52% in PBEsol). Of the 34 that were measured at 0.3 eV or more, it gave 33 the right sign and 1 almost no shift, but it gave the smaller shift of Si–H in silicon the wrong sign. All are lines of O, C, Si, Ge or As, so no metal's line was checked, and none was measured at a lone defect in a bulk crystal. They are of the same bond at a surface, at an interface or in a film, where its strain, screening and charge differ. Our shift was too large in 13 of the 14 where our defect was charged (mostly O–H), and too small in 15 of the 22 where it was neutral. On 6 shifts between two forms of a guest, mostly in heavily doped or implanted samples, r²SCAN's mean miss was 2.55 eV (89%), with every sign right. Most of that miss is from two shifts in SiO₂ between forms of opposite charge, which it made about 2.5 times too large.", "known_error": "In our tests in r²SCAN, a cell about twice as large moved 35 shifts at 16 charged defects by a mean 0.02 eV (1.5% of their mean size) and at most 0.08, and 12 shifts at 6 neutral ones by a mean 0.04 eV (6%) and at most 0.15, at a deep defect in silicon. A cutoff of 600 eV with harder PAW files for the light elements moved 20 shifts by a mean 0.01 eV (0.7%). Like atoms' core levels in the perfect cells differ by up to 0.04 eV, and mostly by under 0.01, so a shift of under 0.1 eV means little. Searching 61 defects again, with three times the random moves, found a lower state at 7 of their 183 stable charges (4%).", "notes": ["In our tests on a few gas molecules, the frozen core of this PAW file for Si made Si 2p shifts about 10% larger than all-electron ΔSCF's in PySCF with bonds to F or Cl, and about 20% with bonds to O."], "lines": [{"line": "N 1s", "atom": "N1", "which": "the defect's own N", "neighbours_in_r²SCAN": "4 Si at 1.78 to 2.14 Å", "against": "the line of N_C(+1) in the same crystal", "shift_eV": {"r²SCAN": -2.35, "HSE06": -2.43, "PBEsol": -2.18}, "agreement_between_methods": "The three methods agree on the sign. They span 0.25 eV, or 11% of their mean size.", "parts_in_r²SCAN_eV": {"initial_state": -2.1, "screening": -0.25}, "alignment_and_images_included_in_r²SCAN_eV": -0.59, "reference_sites_in_r²SCAN": [{"neighbours": "4 Si at 1.91 to 1.92 Å", "Bader_charge_e": -2.29}]}, {"line": "Si 2p", "atom": "Si2", "which": "part of the defect itself, on no site of Si's own or sharing one", "neighbours_in_r²SCAN": "4 Si at 2.16 to 2.21 Å", "against": "the mean line of Si's sites in the perfect crystal", "shift_eV": {"r²SCAN": -3.44, "HSE06": -3.41, "PBEsol": -3.12}, "agreement_between_methods": "The three methods agree on the sign. They span 0.32 eV, or 10% of their mean size.", "parts_in_r²SCAN_eV": {"initial_state": -3.09, "screening": -0.35}, "alignment_and_images_included_in_r²SCAN_eV": -0.25, "reference_sites_in_r²SCAN": [{"share": 0.5, "neighbours": "4 C at 1.88 to 1.89 Å", "Bader_charge_e": 2.74, "shift_from_the_mean_eV": -0.02}, {"share": 0.5, "neighbours": "4 C at 1.89 to 1.90 Å", "Bader_charge_e": 2.73, "shift_from_the_mean_eV": 0.02}]}, {"line": "C 1s", "atom": "C16", "which": "of the C at and around the defect, the one with the largest initial-state shift, which is on or near a site of its own, 3.0 Å from the nearest part of the defect", "neighbours_in_r²SCAN": "4 Si at 1.85 to 1.90 Å", "against": "the line of C on the same kind of site in the perfect crystal", "shift_eV": {"r²SCAN": -0.83, "HSE06": -0.87, "PBEsol": -0.74}, "shift_from_the_mean_line_of_all_its_sites_eV": {"r²SCAN": -0.86, "HSE06": -0.89, "PBEsol": -0.77}, "agreement_between_methods": "The three methods agree on the sign. They span 0.13 eV, or 16% of their mean size.", "parts_in_r²SCAN_eV": {"initial_state": -0.66, "screening": -0.17}, "alignment_and_images_included_in_r²SCAN_eV": -0.24, "reference_sites_in_r²SCAN": [{"is_this_atom's": true, "share": 0.5, "neighbours": "4 Si at 1.88 to 1.90 Å", "Bader_charge_e": -2.73, "shift_from_the_mean_eV": -0.03}, {"share": 0.5, "neighbours": "4 Si at 1.89 Å", "Bader_charge_e": -2.73, "shift_from_the_mean_eV": 0.03}]}], "structure_in_r²SCAN": {"shape": "One N lies 0.33 Å from a 4-fold site of C, with 4 Si at 1.78 to 2.14 Å. One Si lies on a 4-fold site of C, with 4 Si at 2.16 to 2.21 Å. Those two atoms are 3.05 Å apart. Of the host's other atoms, these have drawn together: Si–Si from 3.08 to 2.49 Å. The site of C that holds N is of kind 2 of 2, which has 4 Si at 1.89 Å in the perfect crystal. The site of C that holds Si is of kind 1 of 2, which has 4 Si at 1.88 to 1.90 Å in the perfect crystal.", "largest_force_eV_per_Å": 0.01, "triplet_above_the_closed_shell_at_this_structure_and_k_point_eV": 1.03, "nearest_and_most_shifted_atoms": {"columns": "atom, x, y and z (Å from the defect's middle), and initial-state shift (eV; C 1s, N 1s and Si 2p) from its own site in the perfect crystal, or for one of the defect's own atoms from its reference", "rows": ["N1 0.002 0.712 1.351 -2.10", "Si2 -0.001 -0.712 -1.351 -3.09", "Si3 1.539 -0.081 1.759 +0.00", "Si4 -1.540 -0.082 1.750 +0.03", "Si5 -0.003 2.603 1.496 -0.10", "Si6 0.000 1.398 -0.677 -1.10", "Si7 1.711 -1.884 -0.744 -0.88", "Si8 -1.716 -1.893 -0.753 -0.84", "Si9 -0.003 -0.890 -3.546 -0.82", "Si10 -0.002 0.861 4.192 -0.29", "C11 -1.559 -0.050 3.617 -0.37", "C12 1.558 -0.048 3.626 -0.36", "C13 -0.005 2.616 3.518 -0.46", "C14 1.575 -1.841 1.132 -0.29", "C15 -1.578 -1.848 1.124 -0.25", "C16 -1.636 1.827 -1.536 -0.66", "C17 1.638 1.834 -1.533 -0.64", "Si18 1.547 3.546 -0.826 -0.48"]}, "references": {"N_C(+1)": "One N lies on a 4-fold site of C, with 4 Si at 1.91 to 1.92 Å. The site of C that holds N is of kind 1 of 2, which has 4 Si at 1.88 to 1.90 Å in the perfect crystal."}, "primitive_cell_Å": ["3.0779 0.0000 0.0000", "-1.5390 2.6655 0.0000", "0.0000 0.0000 10.0772"], "supercell_matrix": [[0, 4, 0], [2, -1, -1], [-5, -2, 0]], "nearest_image_Å": 12.3}, "run_times": ["r²SCAN relaxation in VASP, with core levels and a triplet's single point, 2 runs (160 atoms): 338 to 1,255 s each on 16 vCPUs (AMD EPYC).", "r²SCAN relaxation of the perfect cell in VASP, with core levels and Bader charges (160 atoms): 369 s on 16 vCPUs (AMD EPYC).", "r²SCAN single point in VASP, and its Bader charges in critic2, 3 runs (160 atoms): 225 to 254 s each on 16 vCPUs (AMD EPYC).", "r²SCAN single points without a core hole and with each, in VASP, from a semilocal warm-up, 4 runs (160 atoms): 234 to 844 s each on 16 vCPUs (AMD EPYC, Intel Xeon).", "HSE06 single point without a core hole, in VASP, from a semilocal warm-up, 3 runs (160 atoms): 651 to 767 s each on 16 vCPUs (AMD EPYC).", "HSE06 single point with a core hole, in VASP, from a semilocal warm-up, 8 runs (160 atoms): 397 to 755 s each on 16 vCPUs (AMD EPYC).", "PBEsol single points without a core hole and with each, in VASP, from a semilocal warm-up, 4 runs (160 atoms): 180 to 364 s each on 16 vCPUs (AMD EPYC).", "PBEsol single point without a core hole, in VASP, from a semilocal warm-up (160 atoms): 72 s on 16 vCPUs (AMD EPYC)."]}